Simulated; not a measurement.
{"series": "AlN with n Mg on cation sites and n Hf on cation sites, in a cell of 48 formula units, as a film at +2% strain", "what_changes": "the number n", "about": "These values are gathered from the members' own records, and the series may have further members that aren't given here. A pair of members is compared in the methods that have both. The methods disagree on it if two put it in opposite orders, each by more than any stated margin, and it's otherwise too close to tell if one is within that margin. Signs are counted likewise. A percentage is null where the mean size is within the margin. Agreement between methods doesn't show that they're right.", "quantities": [{"quantity": "the wurtzite phase's gap, in eV", "methods_and_checks": ["DFT, from structures that the learned potential PET-MAD proposed. Each semilocal functional has its own relaxations, and any other method is a single point on those of r²SCAN+rVV10. A film is a bulk cell, strained from its own composition's stress-free wurtzite phase. The gap counts a defect's level. The nearest checks against measurements follow. The HSE06 gap, against AlScN, AlBN, AlYN and ZnMgO films: 12% off on 13 values (mark 10%); the changes are 39% off; 7 of 8 go the right way. This missed our marks."], "members": [{"member": "n = 0 (Al48N48)", "r²SCAN+rVV10": 4.47, "r²SCAN": 4.48, "PBEsol": 3.7, "LDA": 4.0, "HSE06": 5.2, "G₀W₀@r²SCAN": 5.96}, {"member": "n = 4 (Al40Mg4Hf4N48)", "r²SCAN+rVV10": 3.09, "r²SCAN": 3.12, "PBEsol": 2.64, "LDA": 2.63, "HSE06": 3.87}, {"member": "n = 8 (Al32Mg8Hf8N48)", "r²SCAN+rVV10": 2.49, "r²SCAN": 2.52, "PBEsol": 2.07, "LDA": 2.0, "HSE06": 3.3}], "agreement": {"margin": 0.03, "all methods": {"on_each_member's_sign": {"agree": 3, "disagree": 0}, "on_each_pair's_order": {"agree": 3, "disagree": 0}}, "r²SCAN against r²SCAN+rVV10": {"on_each_member's_sign": {"agree": 3, "disagree": 0}, "on_each_pair's_order": {"agree": 3, "disagree": 0}, "mean_difference": 0.0233, "mean_absolute_difference_as_percent_of_the_mean_size": 0.7, "mean_absolute_difference_in_changes_between_members_as_percent_of_their_mean_size": 1.0}, "PBEsol against r²SCAN+rVV10": {"on_each_member's_sign": {"agree": 3, "disagree": 0}, "on_each_pair's_order": {"agree": 3, "disagree": 0}, "mean_difference": -0.547, "mean_absolute_difference_as_percent_of_the_mean_size": 16.3, "mean_absolute_difference_in_changes_between_members_as_percent_of_their_mean_size": 17.7}, "LDA against r²SCAN+rVV10": {"on_each_member's_sign": {"agree": 3, "disagree": 0}, "on_each_pair's_order": {"agree": 3, "disagree": 0}, "mean_difference": -0.473, "mean_absolute_difference_as_percent_of_the_mean_size": 14.1, "mean_absolute_difference_in_changes_between_members_as_percent_of_their_mean_size": 1.5}, "HSE06 against r²SCAN+rVV10": {"on_each_member's_sign": {"agree": 3, "disagree": 0}, "on_each_pair's_order": {"agree": 3, "disagree": 0}, "mean_difference": 0.773, "mean_absolute_difference_as_percent_of_the_mean_size": 23.1, "mean_absolute_difference_in_changes_between_members_as_percent_of_their_mean_size": 4.0}}}, {"quantity": "the barrier to uniform reversal by the layered hexagonal structure, in meV per formula unit", "methods_and_checks": ["DFT, from structures that the learned potential PET-MAD proposed. Each semilocal functional has its own relaxations, and any other method is a single point on those of r²SCAN+rVV10. A film is a bulk cell, strained from its own composition's stress-free wurtzite phase. A barrier is its top over the starting state, so it leaves out the larger climb from any lower structure on the way. Barriers have no measured values. The nearest checks against measurements follow, for r²SCAN+rVV10. The steepest slope of a uniform reversal's energy against its polarisation, in stress-free cells, against alloy films' coercive fields: 4.0 times as large on 9 values (mark 50%). This missed our marks. In clamped AlScN it's 6 times. Films switch by nuclei and moving walls. That slope's relative changes, against those of coercive fields: the changes are 39% off; 12 of 14 go the right way. This met our marks."], "members": [{"member": "n = 0 (Al48N48)", "r²SCAN+rVV10": 282.4, "r²SCAN": 290.3, "PBEsol": 250.1, "LDA": 252.0, "HSE06": 280.7, "RPA@r²SCAN": 287.3}, {"member": "n = 4 (Al40Mg4Hf4N48)", "r²SCAN+rVV10": 191.8, "r²SCAN": 199.9, "PBEsol": 162.3, "LDA": 160.4, "HSE06": 193.1}, {"member": "n = 8 (Al32Mg8Hf8N48)", "r²SCAN+rVV10": 135.0, "r²SCAN": 144.9, "PBEsol": 107.7, "LDA": 102.4, "HSE06": 139.9}], "agreement": {"margin": 2.0, "all methods": {"on_each_member's_sign": {"agree": 3, "disagree": 0}, "on_each_pair's_order": {"agree": 3, "disagree": 0}}, "r²SCAN against r²SCAN+rVV10": {"on_each_member's_sign": {"agree": 3, "disagree": 0}, "on_each_pair's_order": {"agree": 3, "disagree": 0}, "mean_difference": 8.63, "mean_absolute_difference_as_percent_of_the_mean_size": 4.3, "mean_absolute_difference_in_changes_between_members_as_percent_of_their_mean_size": 1.4}, "PBEsol against r²SCAN+rVV10": {"on_each_member's_sign": {"agree": 3, "disagree": 0}, "on_each_pair's_order": {"agree": 3, "disagree": 0}, "mean_difference": -29.7, "mean_absolute_difference_as_percent_of_the_mean_size": 14.6, "mean_absolute_difference_in_changes_between_members_as_percent_of_their_mean_size": 3.4}, "LDA against r²SCAN+rVV10": {"on_each_member's_sign": {"agree": 3, "disagree": 0}, "on_each_pair's_order": {"agree": 3, "disagree": 0}, "mean_difference": -31.5, "mean_absolute_difference_as_percent_of_the_mean_size": 15.5, "mean_absolute_difference_in_changes_between_members_as_percent_of_their_mean_size": 1.5}, "HSE06 against r²SCAN+rVV10": {"on_each_member's_sign": {"agree": 3, "disagree": 0}, "on_each_pair's_order": {"agree": 3, "disagree": 0}, "mean_difference": 1.5, "mean_absolute_difference_as_percent_of_the_mean_size": 1.3, "mean_absolute_difference_in_changes_between_members_as_percent_of_their_mean_size": 4.5}}}, {"quantity": "the barrier on the lowest free path found, in meV per formula unit", "methods_and_checks": ["DFT, from structures that the learned potential PET-MAD proposed. Each semilocal functional has its own relaxations, and any other method is a single point on those of r²SCAN+rVV10. A film is a bulk cell, strained from its own composition's stress-free wurtzite phase. A barrier is its top over the starting state, so it leaves out the larger climb from any lower structure on the way. On a free path the rows of atoms needn't reverse in step, so its barrier depends on the cell's size. The main method is r²SCAN+rVV10. The other methods have only the saddle that is highest in the main one. Barriers have no measured values. The nearest checks against measurements follow, for r²SCAN+rVV10. The steepest slope of a uniform reversal's energy against its polarisation, in stress-free cells, against alloy films' coercive fields: 4.0 times as large on 9 values (mark 50%). This missed our marks. In clamped AlScN it's 6 times. Films switch by nuclei and moving walls. That slope's relative changes, against those of coercive fields: the changes are 39% off; 12 of 14 go the right way. This met our marks."], "members": [{"member": "n = 0 (Al48N48)", "r²SCAN+rVV10": 86.8, "r²SCAN": 83.9, "PBEsol": 84.0, "LDA": 87.0, "HSE06": 84.4}, {"member": "n = 4 (Al40Mg4Hf4N48)", "r²SCAN+rVV10": 71.0, "r²SCAN": 68.7, "PBEsol": 68.0, "LDA": 70.4, "HSE06": 68.7}, {"member": "n = 8 (Al32Mg8Hf8N48)", "r²SCAN+rVV10": 53.3, "r²SCAN": 52.4, "PBEsol": 50.4, "LDA": 50.8, "HSE06": 51.8}], "agreement": {"margin": 2.0, "all methods": {"on_each_member's_sign": {"agree": 3, "disagree": 0}, "on_each_pair's_order": {"agree": 3, "disagree": 0}}, "r²SCAN against r²SCAN+rVV10": {"on_each_member's_sign": {"agree": 3, "disagree": 0}, "on_each_pair's_order": {"agree": 3, "disagree": 0}, "mean_difference": -2.03, "mean_absolute_difference_as_percent_of_the_mean_size": 2.9, "mean_absolute_difference_in_changes_between_members_as_percent_of_their_mean_size": 6.0}, "PBEsol against r²SCAN+rVV10": {"on_each_member's_sign": {"agree": 3, "disagree": 0}, "on_each_pair's_order": {"agree": 3, "disagree": 0}, "mean_difference": -2.9, "mean_absolute_difference_as_percent_of_the_mean_size": 4.1, "mean_absolute_difference_in_changes_between_members_as_percent_of_their_mean_size": 0.6}, "LDA against r²SCAN+rVV10": {"on_each_member's_sign": {"agree": 3, "disagree": 0}, "on_each_pair's_order": {"agree": 3, "disagree": 0}, "mean_difference": -0.967, "mean_absolute_difference_as_percent_of_the_mean_size": 1.6, "mean_absolute_difference_in_changes_between_members_as_percent_of_their_mean_size": 8.1}, "HSE06 against r²SCAN+rVV10": {"on_each_member's_sign": {"agree": 3, "disagree": 0}, "on_each_pair's_order": {"agree": 3, "disagree": 0}, "mean_difference": -2.07, "mean_absolute_difference_as_percent_of_the_mean_size": 2.9, "mean_absolute_difference_in_changes_between_members_as_percent_of_their_mean_size": 2.7}}}, {"quantity": "the polarisation that reverses by the layered hexagonal structure, in μC/cm²", "methods_and_checks": ["DFT, from structures that the learned potential PET-MAD proposed. Each semilocal functional has its own relaxations, and any other method is a single point on those of r²SCAN+rVV10. A film is a bulk cell, strained from its own composition's stress-free wurtzite phase. The nearest checks against measurements follow, for r²SCAN+rVV10. The polarisation, against the remanent one of AlScN, AlBN, AlYN, AlGdN, GaScN and ZnMgO films: 7% off on 15 values (mark 10%); the changes are 37% off; 6 of 6 go the right way. This met our marks."], "members": [{"member": "n = 0 (Al48N48)", "r²SCAN+rVV10": 125.6, "r²SCAN": 125.4, "PBEsol": 124.0, "LDA": 126.0}, {"member": "n = 4 (Al40Mg4Hf4N48)", "r²SCAN+rVV10": 113.1, "r²SCAN": 113.4, "PBEsol": 111.2, "LDA": 112.5}, {"member": "n = 8 (Al32Mg8Hf8N48)", "r²SCAN+rVV10": 102.9, "r²SCAN": 103.8, "PBEsol": 100.8, "LDA": 101.1}], "agreement": {"margin": 0.3, "all methods": {"on_each_member's_sign": {"agree": 3, "disagree": 0}, "on_each_pair's_order": {"agree": 3, "disagree": 0}}, "r²SCAN against r²SCAN+rVV10": {"on_each_member's_sign": {"agree": 3, "disagree": 0}, "on_each_pair's_order": {"agree": 3, "disagree": 0}, "mean_difference": 0.333, "mean_absolute_difference_as_percent_of_the_mean_size": 0.4, "mean_absolute_difference_in_changes_between_members_as_percent_of_their_mean_size": 4.8}, "PBEsol against r²SCAN+rVV10": {"on_each_member's_sign": {"agree": 3, "disagree": 0}, "on_each_pair's_order": {"agree": 3, "disagree": 0}, "mean_difference": -1.87, "mean_absolute_difference_as_percent_of_the_mean_size": 1.6, "mean_absolute_difference_in_changes_between_members_as_percent_of_their_mean_size": 2.2}, "LDA against r²SCAN+rVV10": {"on_each_member's_sign": {"agree": 3, "disagree": 0}, "on_each_pair's_order": {"agree": 3, "disagree": 0}, "mean_difference": -0.667, "mean_absolute_difference_as_percent_of_the_mean_size": 0.8, "mean_absolute_difference_in_changes_between_members_as_percent_of_their_mean_size": 9.7}}}]}